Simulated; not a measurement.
{"material": "amorphous Ge₀.₆Al₀.₄O₁.₈ on Si", "family": "amorphous insulators on silicon, germanium and other cubic channels", "design": {"channel": "Si", "host": "Ge", "guest": "Al", "share": 0.4, "nitrogen": 0}, "what": "one periodic stack of amorphous Ge₀.₆Al₀.₄O₁.₈ and Si(001), with two interfaces", "formula": "Al18Ge27O97Si88", "method": "A stack is periodic, with two abrupt interfaces on Si(001), and has no native oxide, interlayer, hydrogen or fixed charge. The insulator has just enough extra anions to take the electrons of the faces' cut bonds. The insulator was melted and quenched between the faces by the learned potential PET-MAD, with every mass set to 25 u, under restraints that keep the channel whole, its back bonds free of anions, the anions apart and the film unpolarised. Then r²SCAN relaxed it for up to about eight steps at one k-point, with the channel's inner planes held, and lined up the two sides by the potentials at their atoms. The insulator's edges are medians over 6 cells of the glass alone, which PET-MAD quenched and r²SCAN relaxed. They are from PBE0 with 1/ε∞ of exact exchange, in one snapshot of PET-MAD's zero-point and 300 K vibrations. The channel's edges are HSE06's at r²SCAN's lattice, with the valence edge raised as spin–orbit coupling raises r²SCAN's. The code is our DFT code, but for the channel's lattice and spin–orbit shift and the glass's ε∞, which are VASP's.", "check_against_measurements": {"summary": "This method failed its check, against internal photoemission from one group on 12 channels and photoemission from seven groups on silicon. Between channels, a change in the insulator's conduction edge over the channel's valence edge was 0.68 eV off (root mean square), where 0.5 was allowed and predicting no change gives 0.70. A change of insulator was 0.69 eV off for electrons, against 0.64, and 0.87 for holes, against 0.92. Without silica, both were about twice as far off as predicting no change. Against internal photoemission, the conduction edges of insulators other than silica lay 0.5 eV too low on silicon, on average, and 0.5 eV too high on germanium. Barriers for holes were 0.7 eV too high on average, and Al₂O₃'s and HfO₂'s on silicon 0.9 to 2.3 eV too high. Nine of the alloy channels weren't compared, SiGe among them. The channel's gap, which the barrier for electrons subtracts, is unchecked, as are the density, the permittivity and the bonds.", "properties": {}}, "caveats": ["The potential feels no long-range field, and it sets where the ions near the interface end up, and so the interface's dipole. Melting eight pairs again in r²SCAN moved their mean barriers by up to 0.7 eV, and the standard errors leave that out.", "A stack has a gap if r²SCAN gives it over 0.3 eV at its one k-point. The others are averaged in, and the mean is unsound if they are the majority.", "By our own rule, a cell is partly crystallised if its cations' strongest Bragg peak is over half a perfect crystal's. Glassy ones have 0.15 to 0.4 of it, and some lie between.", "The hybrid's gaps of these glasses can miss those of real films by about 2 eV either way. Silica's is 9.9 eV against a measured 8.9 (Afanas'ev and Stesmans, 2000)."], "this_stack": {"electron_barrier_ev": null, "hole_barrier_ev": null, "r2scan_gap_at_one_k_point_ev": 0.035}, "mean_of_all_stacks": {"electron_barrier_ev": null, "hole_barrier_ev": null, "percent_with_a_gap": 10.0}, "partly_crystallised": false, "strongest_bragg_peak_of_the_cations": 0.253, "mean_atom_of_the_channel_faces": {"bonds_to_insulator_anions": 2.062, "bonds_to_insulator_cations": 0.0, "bonds_along_the_face": 0.0, "share_with_under_four_bonds": 0.0}, "largest_force_left_ev_angstrom": 0.103, "quench_ps": 14.1, "structure_from_learned_potential": {"lattice_angstrom": [[10.88, 0.0, 0.0], [0.0, 10.88, 0.0], [0.0, 0.0, 32.156]], "sites_fractional": [["Si", 0.9778, 0.9945, 0.4247], ["Si", 0.252, 0.2801, 0.4268], ["Si", 0.9738, 0.4931, 0.4141], ["Si", 0.2771, 0.7721, 0.4257], ["Si", 0.486, 0.9833, 0.4245], ["Si", 0.777, 0.2768, 0.4155], ["Si", 0.4764, 0.4736, 0.427], ["Si", 0.7837, 0.7707, 0.4189], ["Si", 0.1266, 0.3828, 0.3787], ["Si", 0.3698, 0.1311, 0.3857], ["Si", 0.1266, 0.8795, 0.385], ["Si", 0.378, 0.6238, 0.3835], ["Si", 0.6192, 0.3781, 0.3802], ["Si", 0.8816, 0.1288, 0.3771], ["Si", 0.6263, 0.8756, 0.382], ["Si", 0.8716, 0.6314, 0.3723], ["Si", 0.0061, 0.2534, 0.3368], ["Si", 0.2504, 0.0028, 0.3408], ["Si", 0.0089, 0.7573, 0.3377], ["Si", 0.2538, 0.5062, 0.3383], ["Si", 0.497, 0.2475, 0.3396], ["Si", 0.75, 0.0011, 0.3385], ["Si", 0.5019, 0.7484, 0.3397], ["Si", 0.7431, 0.4991, 0.3364], ["Si", 0.125, 0.125, 0.296], ["Si", 0.375, 0.375, 0.296], ["Si", 0.125, 0.625, 0.296], ["Si", 0.375, 0.875, 0.296], ["Si", 0.625, 0.125, 0.296], ["Si", 0.875, 0.375, 0.296], ["Si", 0.625, 0.625, 0.296], ["Si", 0.875, 0.875, 0.296], ["Si", 0.0, 0.0, 0.2537], ["Si", 0.25, 0.25, 0.2537], ["Si", 0.0, 0.5, 0.2537], ["Si", 0.25, 0.75, 0.2537], ["Si", 0.5, 0.0, 0.2537], ["Si", 0.75, 0.25, 0.2537], ["Si", 0.5, 0.5, 0.2537], ["Si", 0.75, 0.75, 0.2537], ["Si", 0.125, 0.375, 0.2115], ["Si", 0.375, 0.125, 0.2115], ["Si", 0.125, 0.875, 0.2115], ["Si", 0.375, 0.625, 0.2115], ["Si", 0.625, 0.375, 0.2115], ["Si", 0.875, 0.125, 0.2115], ["Si", 0.625, 0.875, 0.2115], ["Si", 0.875, 0.625, 0.2115], ["Si", 0.0, 0.25, 0.1692], ["Si", 0.25, 0.0, 0.1692], ["Si", 0.0, 0.75, 0.1692], ["Si", 0.25, 0.5, 0.1692], ["Si", 0.5, 0.25, 0.1692], ["Si", 0.75, 0.0, 0.1692], ["Si", 0.5, 0.75, 0.1692], ["Si", 0.75, 0.5, 0.1692], ["Si", 0.125, 0.125, 0.1269], ["Si", 0.375, 0.375, 0.1269], ["Si", 0.125, 0.625, 0.1269], ["Si", 0.375, 0.875, 0.1269], ["Si", 0.625, 0.125, 0.1269], ["Si", 0.875, 0.375, 0.1269], ["Si", 0.625, 0.625, 0.1269], ["Si", 0.875, 0.875, 0.1269], ["Si", 0.0014, 0.9991, 0.0853], ["Si", 0.2517, 0.2503, 0.0848], ["Si", 0.9983, 0.5033, 0.0838], ["Si", 0.2538, 0.7459, 0.0835], ["Si", 0.5009, 0.9969, 0.0824], ["Si", 0.7474, 0.2514, 0.0838], ["Si", 0.5031, 0.4991, 0.0831], ["Si", 0.7409, 0.7539, 0.0845], ["Si", 0.137, 0.3877, 0.0433], ["Si", 0.3728, 0.1226, 0.0413], ["Si", 0.1233, 0.8693, 0.0434], ["Si", 0.3832, 0.6263, 0.0403], ["Si", 0.6232, 0.3704, 0.0388], ["Si", 0.8762, 0.1269, 0.0439], ["Si", 0.6143, 0.8645, 0.0371], ["Si", 0.8623, 0.6254, 0.044], ["Si", 0.0335, 0.2331, 0.006], ["Si", 0.2282, 0.01, 0.9999], ["Si", 0.9659, 0.7724, 0.0039], ["Si", 0.2757, 0.4896, 0.9937], ["Si", 0.4694, 0.2679, 0.9964], ["Si", 0.7697, 0.9863, 0.9997], ["Si", 0.5527, 0.7211, 0.9714], ["Si", 0.7398, 0.5081, 0.9961], ["O", 0.7848, 0.6242, 0.804], ["Ge", 0.8931, 0.4089, 0.5442], ["Ge", 0.9197, 0.6572, 0.4886], ["O", 0.728, 0.2056, 0.4554], ["O", 0.5502, 0.0119, 0.4683], ["Ge", 0.8636, 0.8214, 0.7032], ["Al", 0.0389, 0.5811, 0.696], ["Al", 0.0696, 0.9106, 0.8009], ["O", 0.562, 0.7874, 0.7594], ["O", 0.7244, 0.4001, 0.5162], ["O", 0.2907, 0.0904, 0.7701], ["O", 0.5164, 0.5587, 0.7986], ["O", 0.4148, 0.169, 0.674], ["O", 0.1729, 0.1004, 0.69], ["O", 0.2564, 0.9642, 0.9544], ["Ge", 0.5327, 0.038, 0.5225], ["O", 0.5552, 0.7041, 0.615], ["Al", 0.6677, 0.8351, 0.8952], ["Ge", 0.2335, 0.0071, 0.7289], ["O", 0.9274, 0.6817, 0.7124], ["O", 0.1878, 0.6508, 0.6921], ["O", 0.659, 0.3693, 0.8137], ["Al", 0.7386, 0.2411, 0.5073], ["O", 0.6668, 0.2279, 0.8872], ["Ge", 0.3633, 0.5637, 0.5728], ["Ge", 0.4139, 0.5138, 0.8408], ["O", 0.5937, 0.9953, 0.8948], ["O", 0.5689, 0.382, 0.6715], ["O", 0.7819, 0.0745, 0.6358], ["Ge", 0.8381, 0.7549, 0.8309], ["O", 0.7732, 0.8047, 0.604], ["O", 0.6495, 0.6525, 0.5345], ["Ge", 0.4598, 0.9948, 0.8631], ["O", 0.9876, 0.7874, 0.8175], ["O", 0.3334, 0.4092, 0.7006], ["Ge", 0.5684, 0.7574, 0.5627], ["O", 0.6249, 0.5909, 0.9787], ["O", 0.8237, 0.4458, 0.9605], ["O", 0.0173, 0.5768, 0.4537], ["O", 0.1316, 0.1506, 0.5478], ["O", 0.4043, 0.721, 0.5527], ["Al", 0.6828, 0.5196, 0.7836], ["Ge", 0.857, 0.9389, 0.6205], ["Ge", 0.4843, 0.6499, 0.7496], ["O", 0.752, 0.5638, 0.6555], ["O", 0.7585, 0.4811, 0.8804], ["O", 0.8472, 0.9192, 0.7438], ["O", 0.5612, 0.7793, 0.8572], ["O", 0.0024, 0.6984, 0.9641], ["O", 0.7486, 0.3948, 0.7459], ["O", 0.5013, 0.9788, 0.8109], ["Ge", 0.2429, 0.1111, 0.823], ["O", 0.7817, 0.691, 0.4623], ["O", 0.877, 0.3851, 0.4286], ["O", 0.2182, 0.5929, 0.5473], ["O", 0.232, 0.273, 0.6202], ["O", 0.5049, 0.4415, 0.8784], ["O", 0.1681, 0.2491, 0.4663], ["O", 0.2494, 0.7281, 0.4722], ["Ge", 0.2686, 0.7604, 0.7252], ["O", 0.3766, 0.055, 0.529], ["Ge", 0.1886, 0.3187, 0.837], ["O", 0.9204, 0.2909, 0.889], ["O", 0.7397, 0.0633, 0.9588], ["Al", 0.2482, 0.034, 0.56], ["O", 0.4741, 0.4692, 0.5544], ["O", 0.7472, 0.8831, 0.8137], ["O", 0.9479, 0.8897, 0.662], ["O", 0.047, 0.7048, 0.5914], ["Ge", 0.4562, 0.3059, 0.699], ["O", 0.0834, 0.067, 0.9045], ["O", 0.0182, 0.2859, 0.9597], ["O", 0.7093, 0.8036, 0.6856], ["O", 0.058, 0.4069, 0.5692], ["O", 0.2801, 0.5485, 0.6204], ["O", 0.0604, 0.3642, 0.8087], ["Ge", 0.0314, 0.8274, 0.5589], ["Ge", 0.8899, 0.4406, 0.9091], ["Ge", 0.8816, 0.0717, 0.7556], ["O", 0.3271, 0.8967, 0.7032], ["O", 0.1875, 0.8779, 0.5453], ["Ge", 0.0531, 0.2211, 0.9104], ["O", 0.3129, 0.4076, 0.8183], ["O", 0.6436, 0.8113, 0.9476], ["Ge", 0.8726, 0.1926, 0.6606], ["O", 0.1775, 0.7702, 0.9075], ["O", 0.537, 0.5174, 0.4693], ["O", 0.371, 0.1272, 0.8584], ["O", 0.5882, 0.909, 0.55], ["Al", 0.3413, 0.7377, 0.9013], ["O", 0.7478, 0.1365, 0.7774], ["O", 0.4291, 0.7047, 0.9455], ["O", 0.0084, 0.5392, 0.8983], ["O", 0.3284, 0.6865, 0.7688], ["O", 0.3799, 0.8798, 0.4304], ["O", 0.8148, 0.4058, 0.5898], ["O", 0.3326, 0.6291, 0.8627], ["Al", 0.0997, 0.2591, 0.5911], ["O", 0.8105, 0.772, 0.8837], ["O", 0.0089, 0.0566, 0.4687], ["O", 0.3547, 0.8955, 0.8865], ["Al", 0.0994, 0.6382, 0.9278], ["Ge", 0.274, 0.1436, 0.649], ["O", 0.8767, 0.8858, 0.9901], ["Al", 0.3175, 0.5493, 0.6765], ["O", 0.1274, 0.1201, 0.9989], ["Al", 0.2596, 0.741, 0.5249], ["O", 0.8148, 0.3439, 0.6698], ["O", 0.5179, 0.1968, 0.9565], ["Ge", 0.5928, 0.8468, 0.808], ["O", 0.179, 0.9644, 0.838], ["Al", 0.6902, 0.4532, 0.6963], ["Al", 0.868, 0.4589, 0.6359], ["O", 0.6367, 0.1516, 0.5345], ["Ge", 0.695, 0.7126, 0.6421], ["O", 0.2748, 0.0261, 0.6124], ["Al", 0.1089, 0.5545, 0.5947], ["O", 0.417, 0.6614, 0.6974], ["O", 0.9883, 0.7906, 0.5073], ["O", 0.2123, 0.551, 0.9547], ["O", 0.3658, 0.3746, 0.4369], ["O", 0.1478, 0.8736, 0.7505], ["Ge", 0.6683, 0.2701, 0.7691], ["O", 0.6197, 0.5654, 0.732], ["O", 0.953, 0.9566, 0.5764], ["Ge", 0.6463, 0.3724, 0.87], ["O", 0.9134, 0.2626, 0.5165], ["O", 0.9836, 0.2134, 0.6235], ["O", 0.8761, 0.8847, 0.4291], ["Al", 0.193, 0.9405, 0.9028], ["O", 0.046, 0.4674, 0.7326], ["O", 0.3711, 0.3766, 0.983], ["Al", 0.5997, 0.5062, 0.5196], ["O", 0.1754, 0.3133, 0.8915], ["O", 0.0173, 0.5216, 0.6433], ["O", 0.9134, 0.5622, 0.5307], ["O", 0.9176, 0.1495, 0.7099], ["Ge", 0.0608, 0.5164, 0.7854], ["Al", 0.6307, 0.1276, 0.9266], ["O", 0.5224, 0.2564, 0.7473], ["O", 0.0076, 0.0558, 0.7871], ["Al", 0.0575, 0.1807, 0.4991]]}, "structure_after_r2scan": {"lattice_angstrom": [[10.88, 0.0, 0.0], [0.0, 10.88, 0.0], [0.0, 0.0, 32.156]], "sites_fractional": [["Si", 0.9781, 0.9913, 0.4255], ["Si", 0.2536, 0.2793, 0.4276], ["Si", 0.9739, 0.4901, 0.4151], ["Si", 0.2779, 0.7714, 0.4263], ["Si", 0.486, 0.98, 0.4249], ["Si", 0.7778, 0.2751, 0.4165], ["Si", 0.4767, 0.4718, 0.4278], ["Si", 0.784, 0.7694, 0.42], ["Si", 0.1272, 0.3814, 0.3794], ["Si", 0.3706, 0.1296, 0.3864], ["Si", 0.1269, 0.8777, 0.3852], ["Si", 0.3785, 0.6229, 0.3839], ["Si", 0.6196, 0.3768, 0.3807], ["Si", 0.8821, 0.127, 0.3776], ["Si", 0.6264, 0.8737, 0.3823], ["Si", 0.8723, 0.6301, 0.3732], ["Si", 0.0058, 0.2528, 0.3374], ["Si", 0.2505, 0.0025, 0.3412], ["Si", 0.008, 0.7562, 0.3381], ["Si", 0.2534, 0.5053, 0.3388], ["Si", 0.4966, 0.247, 0.3401], ["Si", 0.75, 0.0002, 0.3389], ["Si", 0.5018, 0.7477, 0.3399], ["Si", 0.7432, 0.4989, 0.3371], ["Si", 0.125, 0.125, 0.296], ["Si", 0.375, 0.375, 0.296], ["Si", 0.125, 0.625, 0.296], ["Si", 0.375, 0.875, 0.296], ["Si", 0.625, 0.125, 0.296], ["Si", 0.875, 0.375, 0.296], ["Si", 0.625, 0.625, 0.296], ["Si", 0.875, 0.875, 0.296], ["Si", 0.0, 0.0, 0.2537], ["Si", 0.25, 0.25, 0.2537], ["Si", 0.0, 0.5, 0.2537], ["Si", 0.25, 0.75, 0.2537], ["Si", 0.5, 0.0, 0.2537], ["Si", 0.75, 0.25, 0.2537], ["Si", 0.5, 0.5, 0.2537], ["Si", 0.75, 0.75, 0.2537], ["Si", 0.125, 0.375, 0.2115], ["Si", 0.375, 0.125, 0.2115], ["Si", 0.125, 0.875, 0.2115], ["Si", 0.375, 0.625, 0.2115], ["Si", 0.625, 0.375, 0.2115], ["Si", 0.875, 0.125, 0.2115], ["Si", 0.625, 0.875, 0.2115], ["Si", 0.875, 0.625, 0.2115], ["Si", 0.0, 0.25, 0.1692], ["Si", 0.25, 0.0, 0.1692], ["Si", 0.0, 0.75, 0.1692], ["Si", 0.25, 0.5, 0.1692], ["Si", 0.5, 0.25, 0.1692], ["Si", 0.75, 0.0, 0.1692], ["Si", 0.5, 0.75, 0.1692], ["Si", 0.75, 0.5, 0.1692], ["Si", 0.125, 0.125, 0.1269], ["Si", 0.375, 0.375, 0.1269], ["Si", 0.125, 0.625, 0.1269], ["Si", 0.375, 0.875, 0.1269], ["Si", 0.625, 0.125, 0.1269], ["Si", 0.875, 0.375, 0.1269], ["Si", 0.625, 0.625, 0.1269], ["Si", 0.875, 0.875, 0.1269], ["Si", 0.0018, 0.9997, 0.0854], ["Si", 0.2523, 0.2492, 0.0849], ["Si", 0.9991, 0.5028, 0.0845], ["Si", 0.252, 0.7475, 0.0846], ["Si", 0.5011, 0.9962, 0.0824], ["Si", 0.748, 0.2506, 0.0844], ["Si", 0.5067, 0.495, 0.0836], ["Si", 0.7416, 0.7538, 0.0846], ["Si", 0.1362, 0.3869, 0.044], ["Si", 0.3728, 0.1205, 0.0416], ["Si", 0.1244, 0.8688, 0.0442], ["Si", 0.3675, 0.6097, 0.0442], ["Si", 0.6237, 0.3664, 0.0391], ["Si", 0.8762, 0.128, 0.0442], ["Si", 0.615, 0.865, 0.037], ["Si", 0.8638, 0.6237, 0.0451], ["Si", 0.0343, 0.2324, 0.006], ["Si", 0.2279, 0.0084, 0.0008], ["Si", 0.9694, 0.7693, 0.0059], ["Si", 0.2755, 0.4817, 0.9929], ["Si", 0.4719, 0.262, 0.9975], ["Si", 0.7736, 0.9845, 0.0009], ["Si", 0.563, 0.7298, 0.9741], ["Si", 0.7388, 0.5083, 0.9991], ["O", 0.7935, 0.613, 0.8045], ["Ge", 0.8936, 0.4039, 0.5432], ["Ge", 0.9184, 0.6532, 0.4889], ["O", 0.728, 0.2021, 0.4559], ["O", 0.5554, 0.0088, 0.468], ["Ge", 0.866, 0.8174, 0.7018], ["Al", 0.041, 0.5749, 0.694], ["Al", 0.0777, 0.9047, 0.8001], ["O", 0.5675, 0.7784, 0.7598], ["O", 0.7266, 0.3945, 0.5164], ["O", 0.3015, 0.0804, 0.7688], ["O", 0.5216, 0.5515, 0.7993], ["O", 0.4148, 0.1589, 0.6755], ["O", 0.1765, 0.0886, 0.6897], ["O", 0.2547, 0.9682, 0.9547], ["Ge", 0.5353, 0.033, 0.522], ["O", 0.5543, 0.703, 0.6152], ["Al", 0.678, 0.8287, 0.8943], ["Ge", 0.2427, 0.9966, 0.7278], ["O", 0.9341, 0.6796, 0.7108], ["O", 0.1927, 0.6399, 0.6925], ["O", 0.6671, 0.3614, 0.8138], ["Al", 0.7407, 0.2349, 0.5077], ["O", 0.6667, 0.219, 0.887], ["Ge", 0.3645, 0.5577, 0.5725], ["Ge", 0.4149, 0.5101, 0.8407], ["O", 0.5986, 0.9869, 0.8962], ["O", 0.5733, 0.371, 0.6724], ["O", 0.7804, 0.072, 0.635], ["Ge", 0.8471, 0.7459, 0.8301], ["O", 0.7729, 0.8017, 0.6041], ["O", 0.6529, 0.6443, 0.5367], ["Ge", 0.4661, 0.9883, 0.8636], ["O", 0.9964, 0.7819, 0.8175], ["O", 0.3378, 0.4005, 0.7014], ["Ge", 0.569, 0.7524, 0.5624], ["O", 0.6214, 0.5944, 0.9852], ["O", 0.8234, 0.4473, 0.9631], ["O", 0.0176, 0.5728, 0.455], ["O", 0.1343, 0.1462, 0.5479], ["O", 0.4056, 0.7145, 0.5522], ["Al", 0.6896, 0.5106, 0.7834], ["Ge", 0.8564, 0.9367, 0.6196], ["Ge", 0.4908, 0.6406, 0.7495], ["O", 0.7519, 0.559, 0.6546], ["O", 0.7493, 0.4774, 0.8839], ["O", 0.8506, 0.9123, 0.7434], ["O", 0.5685, 0.7727, 0.8576], ["O", 0.0126, 0.6946, 0.9672], ["O", 0.7536, 0.3856, 0.7455], ["O", 0.509, 0.9704, 0.8117], ["Ge", 0.2538, 0.1069, 0.8211], ["O", 0.7796, 0.6886, 0.4634], ["O", 0.8771, 0.3829, 0.4305], ["O", 0.2191, 0.5882, 0.5475], ["O", 0.2329, 0.2683, 0.6211], ["O", 0.4995, 0.4229, 0.8764], ["O", 0.1703, 0.2483, 0.4674], ["O", 0.2474, 0.7219, 0.4722], ["Ge", 0.275, 0.7497, 0.725], ["O", 0.3791, 0.0478, 0.5286], ["Ge", 0.1882, 0.3133, 0.8329], ["O", 0.9147, 0.2899, 0.8918], ["O", 0.7446, 0.0602, 0.9597], ["Al", 0.2502, 0.0288, 0.5593], ["O", 0.4762, 0.463, 0.5548], ["O", 0.7543, 0.8739, 0.8138], ["O", 0.9478, 0.8906, 0.6613], ["O", 0.0487, 0.7022, 0.5917], ["Ge", 0.4598, 0.2962, 0.6997], ["O", 0.0838, 0.0659, 0.9044], ["O", 0.0329, 0.2854, 0.9594], ["O", 0.7103, 0.7967, 0.6861], ["O", 0.0596, 0.4015, 0.5686], ["O", 0.2839, 0.5417, 0.6203], ["O", 0.0574, 0.3552, 0.8058], ["Ge", 0.0322, 0.8236, 0.5586], ["Ge", 0.8851, 0.441, 0.9108], ["Ge", 0.8868, 0.0646, 0.7546], ["O", 0.3361, 0.8848, 0.703], ["O", 0.1889, 0.8729, 0.5454], ["Ge", 0.053, 0.2206, 0.909], ["O", 0.3058, 0.415, 0.8169], ["O", 0.6602, 0.802, 0.9468], ["Ge", 0.874, 0.1886, 0.6594], ["O", 0.1819, 0.7686, 0.9091], ["O", 0.5386, 0.5161, 0.47], ["O", 0.3782, 0.1217, 0.8579], ["O", 0.5898, 0.9035, 0.5495], ["Al", 0.3466, 0.7368, 0.905], ["O", 0.7553, 0.129, 0.7785], ["O", 0.4323, 0.7161, 0.9516], ["O", 0.004, 0.5391, 0.9002], ["O", 0.3354, 0.6785, 0.769], ["O", 0.3794, 0.8789, 0.4343], ["O", 0.8184, 0.3958, 0.5893], ["O", 0.3452, 0.625, 0.8674], ["Al", 0.1022, 0.2544, 0.5908], ["O", 0.8202, 0.7635, 0.8831], ["O", 0.0121, 0.052, 0.4695], ["O", 0.3593, 0.893, 0.8882], ["Al", 0.1015, 0.6361, 0.9281], ["Ge", 0.2757, 0.1372, 0.6486], ["O", 0.8811, 0.8836, 0.993], ["Al", 0.3219, 0.5392, 0.676], ["O", 0.1237, 0.1151, 0.0033], ["Al", 0.2607, 0.7362, 0.5246], ["O", 0.819, 0.3409, 0.669], ["O", 0.523, 0.1896, 0.9581], ["Ge", 0.5997, 0.8382, 0.808], ["O", 0.1851, 0.963, 0.8379], ["Al", 0.6951, 0.4446, 0.6959], ["Al", 0.8683, 0.4561, 0.6346], ["O", 0.6385, 0.1462, 0.5354], ["Ge", 0.6945, 0.709, 0.642], ["O", 0.278, 0.0212, 0.6117], ["Al", 0.1083, 0.5505, 0.5929], ["O", 0.4223, 0.65, 0.6975], ["O", 0.9878, 0.7861, 0.5075], ["O", 0.2163, 0.546, 0.9538], ["O", 0.3665, 0.3737, 0.4389], ["O", 0.157, 0.8651, 0.7506], ["Ge", 0.6746, 0.2614, 0.7689], ["O", 0.6263, 0.5567, 0.7324], ["O", 0.9538, 0.953, 0.5759], ["Ge", 0.6457, 0.3634, 0.8696], ["O", 0.9153, 0.2566, 0.5165], ["O", 0.9888, 0.2033, 0.6235], ["O", 0.8752, 0.8833, 0.4315], ["Al", 0.1958, 0.9401, 0.9024], ["O", 0.0401, 0.4576, 0.7294], ["O", 0.3727, 0.3703, 0.9841], ["Al", 0.6016, 0.5005, 0.5198], ["O", 0.1721, 0.3105, 0.8876], ["O", 0.0179, 0.5177, 0.6415], ["O", 0.9137, 0.559, 0.5318], ["O", 0.9143, 0.1463, 0.7092], ["Ge", 0.0595, 0.5076, 0.7818], ["Al", 0.6342, 0.1208, 0.9271], ["O", 0.5272, 0.2479, 0.7481], ["O", 0.0149, 0.0483, 0.7854], ["Al", 0.0601, 0.1771, 0.4991]]}, "definitions": "The barrier for holes is the channel's valence edge less the insulator's, and that for electrons is the insulator's conduction edge less the channel's. By our own rule, the glass's valence edge passes over one filled level for every 20 anions, which in oxides usually puts it 0.2 to 0.7 eV under the highest, and with nitrogen can put it further. Its conduction edge passes over up to as many empty levels that are spread over fewer than ten atoms.", "notes_on_the_results": {"why_null": "Most of this design's stacks have no gap, so charge can cross their interfaces and pin the line-up. The mean barriers are left null, as are those of each stack with no gap."}, "run_times": ["r²SCAN and HSE06 on the channel's crystal in our DFT code (8 atoms): 26 s on 16 vCPUs (Intel Xeon).", "melt, quench and vibrations of the glass with PET-MAD, 6 runs (112 atoms): 2,410 to 2,509 s each on 4 vCPUs (AMD EPYC).", "r²SCAN relaxation of the glass in our DFT code, 6 runs (112 atoms): 117 to 485 s each on 16 vCPUs (AMD EPYC, Intel Xeon).", "levels of the glass in our DFT code, once with HSE06 and twice with dielectric-dependent PBE0, 6 runs (112 atoms): 287 to 1,444 s each on 16 vCPUs (AMD EPYC, Intel Xeon).", "melt and quench of the insulator on the channel with PET-MAD, 10 runs (230 atoms): 515 to 1,377 s each on 16 vCPUs (AMD EPYC, Intel Xeon).", "r²SCAN relaxation of the stack in our DFT code, 10 runs (230 atoms): 91 to 261 s each on 16 vCPUs (AMD EPYC, Intel Xeon)."]}